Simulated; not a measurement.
{"formula": "LaAu5Ga3", "space_group": "Cmcm", "property": "Bader charges", "method": {"name": "r²SCAN, with Bader's analysis of the density", "program": "our DFT code", "known_error": "In our tests on over 100 crystals, our DFT code's and VASP's mean charges of an element differed by 0.01 e in the median, and by about 0.3 e at most, in perchlorates, where our DFT code's match a calculation with all the electrons."}, "notes": ["Sites are numbered by element in the order of the structure's list, and are given only where an element's atoms differ by 0.05 e or more.", "A Bader charge is not an oxidation state: in a salt it's usually smaller, and in an alloy it also counts how the atoms share the space.", "Our own script averages the atoms' charges, and gives any maximum of the density on a bond between two like atoms of a non-metal or metalloid to those atoms.", "Electrons between the atoms, as in an electride, count as an atom's unless the density has a maximum there.", "The values leave out spin–orbit coupling."], "values": {"mean_charges_e": {"La": 1.74, "Au": -0.72, "Ga": 0.62}, "charges_of_unlike_sites_e": {"Au1": -0.46, "Au2": -0.91, "Au3": -0.65}, "mean_basin_volumes_Å3": {"La": 23.7, "Au": 23.3, "Ga": 14.0}}, "structure": {"cell": {"a": 3.994, "b": 13.31, "c": 13.697}, "sites": [["La", "4c", 0, 0.1783, 0.25], ["Au", "4a", 0, 0, 0], ["Au", "8f", 0, 0.1979, 0.5983], ["Au", "8f", 0, 0.5073, 0.6507], ["Ga", "4c", 0, 0.9088, 0.25], ["Ga", "8f", 0, 0.3666, 0.5198]], "relaxed_in": "r²SCAN", "starting_structure": "a calculated one from the Alexandria database"}, "ground_state": {"method": "r²SCAN", "program": "our DFT code", "energy_above_hull_meV_per_atom": 50, "magnetic_order": "none"}, "run_times": {"this_property": ["Our DFT code, r²SCAN single point with Bader charges (18 atoms, 324 k-points): 62 s on 16 vCPUs (Intel Xeon)."]}}